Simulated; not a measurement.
{"formula": "CaCu2O3", "space_group": "Cmmm", "property": "magnetic ground state among collinear orders", "method": {"name": "r²SCAN+U (U = 3 eV on Cu)", "program": "dft", "known_error": "It can choose the wrong order, or give one to a crystal that really has none, and on three antiferromagnets of divalent Cu in our tests, r²SCAN with a U made the strongest coupling 1.3 to 1.9 times the measured one. Its competing phases and elements may have used one too. Put on one zero, their energies agreed within 0.13 meV per atom in nine of ten, but about one magnetic run in fifty ended in another state."}, "notes": ["The moments are spins alone, and a site's is that within a sphere whose radius is about 0.4 of its atom's shortest bond.", "A label such as O2 counts that element's sites, in the structure's order.", "In our tests on ten oxides and oxychlorides of divalent Cu, the gap in r²SCAN with a U missed measured ones by 0.4 eV on average, and was from 1.0 too narrow to 0.4 too wide."], "caution": "Some of these results are doubtful; see the notes after them.", "values": {"magnetic_order": "antiferromagnetic", "kind_of_order_is_decided_in_this_method": true, "net_moment_μB_per_formula_unit": 0.0, "site_moments_μB": {"Cu": [0.59, -0.59], "O2": [0.07, -0.07]}, "list_of_orders": [{"order": "the ground state's order (spins opposed in half of the Cu–Cu pairs at 2.71 Å, all at 3.22 Å, all at 3.82 Å and all at 3.90 Å)", "energy_meV_per_magnetic_atom": -165}, {"order": "spins opposed in half of the Cu–Cu pairs at 2.71 Å, none at 3.22 Å, all at 3.82 Å and all at 3.90 Å", "energy_meV_per_magnetic_atom": -163}, {"order": "spins opposed in half of the Cu–Cu pairs at 2.71 Å, all at 3.22 Å, none at 3.82 Å and all at 3.90 Å", "energy_meV_per_magnetic_atom": -121}, {"order": "spins opposed in half of the Cu–Cu pairs at 2.71 Å, none at 3.22 Å, none at 3.82 Å and all at 3.90 Å", "energy_meV_per_magnetic_atom": -120}, {"order": "parallel spins", "energy_meV_per_magnetic_atom": 0}]}, "structure": {"cell": {"a": 3.879, "b": 11.436, "c": 3.215}, "sites": [["Ca", "2a", 0, 0, 0], ["Cu", "4j", 0, 0.3336, 0.5], ["O", "2c", 0.5, 0, 0.5], ["O", "4j", 0, 0.1656, 0.5]], "relaxed_in": "r²SCAN+U (U = 3 eV on Cu)", "starting_structure": "a calculated one from the Open Quantum Materials Database"}, "ground_state": {"method": "r²SCAN+U", "program": "dft", "energy_above_hull_meV_per_atom": 39}, "notes_on_the_results": {"notes": ["By their coarse meshes of k-points, the list's energies can be several meV off.", "Another structure of this formula, one from the Materials Project in space group Pmmn, lies 9 meV per atom below the crystal.", "Spins are opposed in half of the Cu–Cu pairs at 2.72 Å and in all at 3.21 Å. The pairs that O bridges at over 140° are Cu–O–Cu at 3.81 Å (180°) and 3.88 Å (179°), all opposed.", "This is the lowest state found from 13 collinear starts. The list's distances and energies, per Cu, are from rougher runs with fewer k-points, on the structure relaxed from parallel spins. With the two compared states relaxed and with the full k-points, this state lies 167 meV per Cu below parallel spins. The list leaves out further states, from −40 up. In the list, the state at 0 is a metal.", "The electrons with a U may settle in several states, and this is the lowest that a search found in this cell."]}}